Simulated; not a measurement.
{"formula": "CoSnF6", "space_group": "R-3", "property": "phonon spectrum", "method": {"name": "harmonic phonons by finite displacements in r²SCAN+U", "program": "The DFT code for the forces and phonopy 4.13 for the interpolation, with our own scripts for the force constants and sums", "known_error": "In our tests of r²SCAN on magnetic insulators, mostly with a U, the highest optical frequency at Γ, without any longitudinal shift, was typically 1% from the measured one and at worst 35% (17 crystals), and the entropy, which lacks the spins' part, up to 22% too low (4)."}, "notes": ["The force constants are from frozen waves at 4 distinct wavevectors, on a superlattice that is at least 10 Å across.", "The LO–TO splitting is from Born charges and ε∞ found by perturbation theory with PBEsol+U, on the crystal as relaxed in PBEsol+U, with a U of 3.32 eV on Co, so the longitudinal modes and the highest frequency are less sure than the rest.", "The optical frequencies at Γ are without the shift of the longitudinal modes.", "The sums over the modes are given whether or not the crystal survives to each temperature, and leave out anharmonicity, thermal expansion and the spins' part.", "An instability between the calculated wavevectors could be missed, as could a weak one to a uniform strain.", "The Debye temperature is that of a Debye spectrum with the same mean frequency, and can lie far from the usual one, which rests on the sound waves.", "The dispersion's lines are in the reciprocal axes of the conventional cell, and run from Γ up to the wave that doubles the primitive cell. A point with * is interpolated, which is least sure for the lowest branches, and can make a real mode imaginary. At ζ = 0 the longitudinal modes have their shift for that direction.", "Wavevectors q are in the reciprocal axes of the conventional cell.", "The values leave out spin–orbit coupling.", "The remaining notes are on the crystal's structure and ground state.", "In our tests on five chlorides and bromides, the gap in r²SCAN with a U was up to 1.5 eV too narrow. We have tested no fluoride, whose gap may be several eV too narrow.", "r²SCAN+U can choose the wrong magnetic order, or give one to a crystal that really has none."], "values": {"has_imaginary_modes": false, "highest_frequency_cm-1": 638, "optical_frequencies_at_gamma_cm-1": [125, 125, 149, 149, 169, 195, 195, 203, 212, 257, 278, 278, 308, 318, 318, 459, 459, 553, 559, 559, 610], "highest_longitudinal_frequency_at_gamma_cm-1": 634, "frequencies_at_zone_boundary_cm-1": {"q = (0, 1/2, 1)": [55, 66, 90, 126, 132, 145, 157, 172, 174, 178, 211, 222, 234, 260, 285, 318, 337, 367, 460, 554, 558, 561, 562, 593], "q = (1/2, 0, 1/2)": [87, 95, 97, 114, 121, 123, 155, 174, 189, 198, 225, 232, 241, 283, 283, 306, 307, 335, 485, 493, 536, 538, 607, 629], "q = (0, 0, 3/2)": [94, 94, 105, 105, 122, 141, 172, 172, 192, 192, 221, 234, 270, 270, 285, 309, 309, 309, 491, 491, 537, 537, 607, 638]}, "dispersion_cm-1": {"(ζ, 0, 0)": {"ζ = 0": [0, 0, 0, 125, 125, 149, 156, 169, 195, 203, 212, 216, 257, 278, 278, 308, 318, 352, 459, 459, 553, 559, 610, 630], "ζ = 3/8*": [66, 69, 96, 115, 122, 141, 159, 162, 188, 198, 216, 232, 243, 272, 286, 308, 311, 348, 474, 489, 541, 551, 606, 623], "ζ = 3/4*": [53, 92, 104, 117, 119, 148, 156, 172, 190, 192, 209, 233, 256, 270, 285, 306, 320, 336, 483, 492, 538, 556, 603, 621], "ζ = 9/8*": [64, 74, 102, 116, 120, 150, 164, 167, 191, 196, 213, 239, 259, 274, 276, 311, 314, 327, 473, 494, 543, 550, 605, 630], "ζ = 3/2": [55, 66, 90, 126, 132, 145, 157, 172, 174, 178, 211, 222, 234, 260, 285, 318, 337, 367, 460, 554, 558, 561, 562, 593]}, "(ζ, ζ, 0)": {"ζ = 0": [0, 0, 0, 125, 125, 149, 156, 169, 195, 203, 212, 216, 257, 278, 278, 308, 318, 352, 459, 459, 553, 559, 610, 630], "ζ = 1/6*": [38, 73, 73, 117, 123, 149, 159, 165, 184, 196, 210, 243, 250, 262, 289, 304, 313, 350, 469, 478, 542, 558, 608, 625], "ζ = 1/4*": [57, 93, 101, 115, 119, 138, 153, 162, 184, 200, 219, 235, 250, 257, 281, 305, 323, 349, 483, 487, 537, 558, 603, 618], "ζ = 1/3*": [72, 89, 96, 120, 124, 137, 150, 160, 184, 198, 218, 224, 248, 263, 272, 307, 338, 350, 480, 504, 542, 558, 598, 607], "ζ = 1/2": [55, 66, 90, 126, 132, 145, 157, 172, 174, 178, 211, 222, 234, 260, 285, 318, 337, 367, 460, 554, 558, 561, 562, 593]}, "(0, 0, ζ)": {"ζ = 0": [0, 0, 0, 125, 125, 149, 149, 185, 195, 195, 212, 250, 257, 278, 278, 317, 318, 318, 459, 459, 559, 559, 610, 634], "ζ = 3/8*": [29, 29, 39, 124, 124, 151, 151, 179, 196, 196, 213, 253, 255, 277, 277, 316, 316, 317, 463, 463, 557, 557, 610, 634], "ζ = 3/4*": [57, 57, 75, 121, 121, 157, 157, 167, 197, 197, 215, 248, 266, 274, 274, 313, 313, 315, 473, 473, 550, 550, 608, 636], "ζ = 9/8*": [80, 80, 105, 114, 114, 153, 166, 166, 195, 195, 218, 239, 271, 271, 279, 310, 310, 312, 485, 485, 542, 542, 607, 637], "ζ = 3/2": [94, 94, 105, 105, 122, 141, 172, 172, 192, 192, 221, 234, 270, 270, 285, 309, 309, 309, 491, 491, 537, 537, 607, 638]}}, "density_of_states": {"bin_width_cm-1": 40, "percent_of_modes": [1, 6, 9, 13, 13, 9, 10, 8, 7, 0, 0, 3, 4, 9, 2, 6]}, "mean_frequency_cm-1": 284, "mean_frequency_by_element_cm-1": {"Co": 219, "Sn": 222, "F": 306}, "debye_temperature_of_the_mean_frequency_K": 546, "widest_gap_cm-1": 92, "branch_groups": [{"branches": 18, "range_cm-1": [0, 367], "kinetic_energy_percent": {"F": 70, "Co": 16, "Sn": 14}}, {"branches": 6, "range_cm-1": [459, 638], "kinetic_energy_percent": {"F": 91}}], "zero_point_energy_meV_per_atom": 52.9, "vibrational_free_energy_meV_per_atom": {"50 K": 53, "100 K": 50, "200 K": 38, "298 K": 17, "600 K": -86, "1000 K": -280}, "vibrational_entropy_J_per_K_mol_atoms": {"50 K": 2.0, "100 K": 6.9, "200 K": 16.7, "298 K": 24.4, "600 K": 40.1, "1000 K": 52.4}, "isochoric_heat_capacity_J_per_K_mol_atoms": {"50 K": 4.2, "100 K": 10.5, "200 K": 17.6, "298 K": 20.8, "600 K": 23.7, "1000 K": 24.5}, "isochoric_specific_heat_at_298_K_J_per_g_K": 0.57, "mean_on_site_force_constant_N_per_m": {"Co": 204, "Sn": 559, "F": 138}, "rms_displacement_along_one_axis_at_298_K_Å": {"Co": 0.092, "Sn": 0.086, "F": 0.121}, "rms_displacement_along_one_axis_at_0_K_Å": {"Co": 0.042, "Sn": 0.034, "F": 0.065}, "rms_displacement_by_axis_at_298_K_Å": {"Co": {"c": 0.091, "perpendicular to c": 0.092}, "Sn": {"c": 0.082, "perpendicular to c": 0.088}, "F": {"c": 0.124, "perpendicular to c": 0.12}}}, "structure": {"cell": {"a": 5.183, "c": 13.849}, "sites": [["Co", "3a", 0, 0, 0], ["Sn", "3b", 0, 0, 0.5], ["F", "18f", 0.0066, 0.3738, 0.2489]], "relaxed_in": "r²SCAN+U (U = 2.3 eV on Co)", "starting_structure": "a calculated one from the Materials Project"}, "ground_state": {"method": "r²SCAN+U", "program": "dft", "energy_above_hull_meV_per_atom": 0, "magnetic_order": "antiferromagnetic"}, "notes_on_the_results": {"notes": ["The zone's boundary is listed only where a wave doubles the cell. The softest mode there has 45% of its kinetic energy on Sn, 31% on F and 24% on Co.", "The forces are those of its calculated antiferromagnetic order at 0 K."]}, "run_times": {"this_property": ["r²SCAN+U single point (16 atoms, 100 k-points, spin-polarised): 17 s on 4 vCPUs (AMD EPYC).", "r²SCAN+U single point, 42 runs (spin-polarised): from 14 s (16 atoms, 100 k-points) to 55 s (32 atoms, 50 k-points) on 16 vCPUs (AMD EPYC), summing to 22 min.", "PBEsol+U single point, 4 runs (16 atoms, spin-polarised): from 7 s (32 k-points, light settings) to 9 s (49 k-points) on 4 vCPUs (AMD EPYC), summing to 33 s.", "PBEsol+U single point (16 atoms, 196 k-points, spin-polarised): 9 s on 16 vCPUs (AMD EPYC).", "PBEsol+U search for the lowest filling of the orbitals, 2 runs (16 atoms, 16 k-points, spin-polarised, light settings): 4 to 27 s each on 4 vCPUs (AMD EPYC).", "PBEsol+U relaxation (16 atoms, 49 k-points, spin-polarised, 7 steps): 12 s on 16 vCPUs (AMD EPYC).", "PBEsol+U single point with band energies, 2 runs (16 atoms, 196 k-points, spin-polarised): 9 s (bands at 47 k-points) and 9 s (bands at 10 k-points) on 16 vCPUs (AMD EPYC).", "PBEsol+U DFPT permittivity and Born charges with their ground state (16 atoms, 75 k-points, 144-point k-mesh for the field's response in a reduced basis, spin-polarised): 2.1 min on 16 vCPUs (AMD EPYC).", "phonopy, phonon spectrum and thermal properties from given force constants (8 atoms): 4 s on 4 vCPUs (AMD EPYC).", "phonopy, phonon density of states from given force constants (8 atoms): 4 s on 4 vCPUs (AMD EPYC).", "phonopy, phonon dispersion from given force constants (8 atoms): 2 s on 4 vCPUs (AMD EPYC).", "Together these used 6.8 vCPU-hours."]}}